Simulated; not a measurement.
{"formula": "Cu5Zn5Ga2", "space_group": "R-3m", "property": "plasma frequency and Fermi velocity", "method": {"name": "r²SCAN", "program": "The DFT code and BoltzTraP2 26.3.1", "known_error": "In our tests on 28 metals, its plasma frequencies missed the measured ones by 13% in the median and were mostly too high, most of all in the magnets Fe and FeSn, at 1.7 and 2.6 times the measured."}, "notes": ["BoltzTraP2 interpolated the bands from 892 irreducible k-points. The sums over the Fermi surface are at 300 K, without spin–orbit coupling. The plasma frequency is Drude's, unscreened. All electrons are taken to have one mean free path λ, which isn't calculated. Correlations that make electrons heavier are left out."], "structure": {"cell": {"a": 4.125, "c": 33.386}, "sites": [["Cu", "3a", 0, 0, 0], ["Cu", "6c", 0, 0, 0.1475], ["Cu", "6c", 0, 0, 0.3792], ["Zn", "3b", 0, 0, 0.5], ["Zn", "6c", 0, 0, 0.221], ["Zn", "6c", 0, 0, 0.3033], ["Ga", "6c", 0, 0, 0.0751]], "relaxed_in": "r²SCAN", "starting_structure": "a calculated one from the Alexandria database"}, "values": {"plasma_frequency_eV": 7.25, "rms_fermi_velocity_1e5_m_per_s": 11.6, "resistivity_times_mean_free_path_1e-16_ohm_m2": 11.1, "lowest_plasma_frequency_eV": 6.06, "highest_plasma_frequency_eV": 7.78, "resistivity_times_mean_free_path_along_best_axis_1e-16_ohm_m2": 9.71, "resistivity_times_mean_free_path_along_worst_axis_1e-16_ohm_m2": 15.4}, "ground_state": {"method": "r²SCAN", "program": "dft", "energy_above_hull_meV_per_atom": 65, "magnetic_order": "none"}, "notes_on_the_results": {"notes": ["The plasma frequency is 7.78 eV in the ab plane and 6.06 along c, with a root mean square of 7.25. On their own k-mesh, these sums have 0.20 states per eV and atom at the Fermi level.", "The resistivity times λ is 9.71 × 10⁻¹⁶ Ω m² in the ab plane and 15.4 along c, with a harmonic mean of 11.1.", "The remaining notes are on the crystal's structure and ground state.", "The crystal's relaxation began in space group C2/m with 12 atoms in the primitive cell, and ended within 0.03 Å of the higher symmetry of space group R-3m."]}, "run_times": {"this_property": ["r²SCAN single point with band energies, 5 runs (12 atoms, 300 k-points): from 11 s (bands at 138 k-points) to 54 s (bands at 892 k-points) on 16 vCPUs, summing to 2.6 min.", "BoltzTraP2, band interpolation and Boltzmann transport, 3 runs (12 atoms, 8 bands): from 16 s (138 irreducible k-points) to 21 s (892 irreducible k-points) on 4 vCPUs (AMD EPYC), summing to 55 s.", "Together these used 45 vCPU-minutes."]}}